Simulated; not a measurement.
{"formula": "Zn3As2O6", "space_group": "Pbam", "property": "Bader charges", "method": {"name": "r²SCAN, with Bader's analysis of the density", "program": "our DFT code", "known_error": "In our tests on over 100 crystals, our DFT code's and VASP's mean charges of an element differed by 0.01 e in the median, and by about 0.3 e at most, in perchlorates, where our DFT code's match a calculation with all the electrons."}, "notes": ["A Bader charge is not an oxidation state: in a salt it's usually smaller, and in an alloy it also counts how the atoms share the space.", "Our own script averages the atoms' charges, and gives any maximum of the density on a bond between two like atoms of a non-metal or metalloid to those atoms.", "The remaining notes are on the crystal's structure and ground state.", "The gap in r²SCAN is typically 20 to 30% too narrow, by our tests."], "structure": {"cell": {"a": 6.139, "b": 14.375, "c": 7.818}, "sites": [["Zn", "4e", 0, 0, 0.1852], ["Zn", "8i", 0.067, 0.2217, 0.2844], ["As", "4g", 0.0885, 0.6254, 0], ["As", "4h", 0.2268, 0.4017, 0.5], ["O", "4g", 0.1657, 0.0614, 0], ["O", "4h", 0.164, 0.2812, 0.5], ["O", "8i", 0.0863, 0.8957, 0.3261], ["O", "8i", 0.1524, 0.6998, 0.1748]], "relaxed_in": "r²SCAN", "starting_structure": "a measured one from the Crystallography Open Database"}, "values": {"mean_charges_e": {"Zn": 1.36, "As": 1.78, "O": -1.27}, "mean_basin_volumes_Å3": {"Zn": 11.4, "As": 21.1, "O": 15.6}}, "ground_state": {"method": "r²SCAN", "program": "our DFT code", "energy_above_hull_meV_per_atom": 0, "magnetic_order": "none"}, "run_times": {"this_property": ["Our DFT code, r²SCAN single point with Bader charges (44 atoms, 60 k-points): 34 s on 16 vCPUs (AMD EPYC)."]}}